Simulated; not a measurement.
{"formula": "ZrRhPdPt", "space_group": "Pmmm", "property": "plasma frequency and Fermi velocity", "method": {"name": "r²SCAN", "program": "The DFT code and BoltzTraP2 26.3.1", "known_error": "In our tests on 28 metals, its plasma frequencies missed the measured ones by 13% in the median and were mostly too high, most of all in the magnets Fe and FeSn, at 1.7 and 2.6 times the measured."}, "notes": ["BoltzTraP2 interpolated the bands from 510 irreducible k-points. The sums over the Fermi surface are at 300 K, without spin–orbit coupling. The plasma frequency is Drude's, unscreened. All electrons are taken to have one mean free path λ, which isn't calculated. Correlations that make electrons heavier are left out."], "values": {"plasma_frequency_eV": 4.26, "rms_fermi_velocity_1e5_m_per_s": 3.56, "resistivity_times_mean_free_path_1e-16_ohm_m2": 11.1, "lowest_plasma_frequency_eV": 4.16, "highest_plasma_frequency_eV": 4.44, "resistivity_times_mean_free_path_along_best_axis_1e-16_ohm_m2": 9.23, "resistivity_times_mean_free_path_along_worst_axis_1e-16_ohm_m2": 12.7}, "structure": {"cell": {"a": 3.941, "b": 3.956, "c": 4.045}, "sites": [["Zr", "1a", 0, 0, 0], ["Rh", "1f", 0.5, 0.5, 0], ["Pd", "1g", 0, 0.5, 0.5], ["Pt", "1d", 0.5, 0, 0.5]], "relaxed_in": "r²SCAN", "starting_structure": "a calculated one from the Alexandria database"}, "ground_state": {"method": "r²SCAN", "program": "dft", "energy_above_hull_meV_per_atom": 18, "magnetic_order": "none"}, "notes_on_the_results": {"notes": ["The plasma frequency is 4.44 eV along c, 4.19 along b and 4.16 along a, with a root mean square of 4.26. On their own k-mesh, these sums have 0.87 states per eV and atom at the Fermi level.", "The resistivity times λ is 9.23 × 10⁻¹⁶ Ω m² along c, 12.1 along b and 12.7 along a, with a harmonic mean of 11.1."]}, "run_times": {"this_property": ["r²SCAN single point with band energies, 3 runs (4 atoms, 686 k-points): from 19 s (bands at 200 k-points) to 29 s (bands at 320 k-points) on 4 vCPUs (Intel Xeon), summing to 70 s.", "BoltzTraP2, band interpolation and Boltzmann transport, 2 runs (4 atoms, 5 bands): 9 s (200 irreducible k-points) and 10 s (510 irreducible k-points) on 4 vCPUs (Intel Xeon).", "Together these used 5.9 vCPU-minutes."]}}